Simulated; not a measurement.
{"formula": "InN", "space_group": "P6_3mc", "property": "relaxed structure and ground state", "method": {"name": "rev-vdW-DF2", "program": "VASP 6.6.1", "in_general": "The crystal is relaxed with density functional theory in VASP, a plane-wave PAW code, using rev-vdW-DF2, a nonlocal van der Waals functional, with spin. DFT starts from a learned potential's guess (PET-MAD or PET-OMat) where that lies near the starting structure, and from the starting structure too where the guess goes far. A few collinear magnetic orders are tried wherever a moment survives, and the relaxation keeps the starting symmetry unless such an order lowers it. All this is at 0 K, for perfectly ordered crystals, without zero-point energy, spin–orbit coupling or a Hubbard U. VASP gives the energies, forces and stresses, and our own optimiser moves the atoms and the cell, with the stress corrected for the finite cutoff."}, "values": {"volume_Å3_per_atom": 15.8, "density_g_per_cm3": 6.77, "formation_energy_eV_per_atom": 0.0, "band_gap_eV": 0.0, "magnetic_order": "none"}, "structure": {"cell": {"a": 3.559, "c": 5.76}, "sites": [["In", "2b", "1/3", "2/3", 0], ["N", "2b", "1/3", "2/3", 0.3784]], "relaxed_in": "rev-vdW-DF2", "starting_structure": "a measured one from the Crystallography Open Database", "before_relaxation": {"space_group": "P6_3mc", "cell": {"a": 3.533, "c": 5.693}, "sites": [["In", "2b", "1/3", "2/3", 0], ["N", "2b", "1/3", "2/3", 0.375]]}}, "measured": ["Measured at an unlisted temperature: a = 3.533 Å and c = 5.693 Å (Juza and Hahn, Zeitschrift für anorganische und allgemeine Chemie, 1938; COD 1010169). Cells that old were often given in kX units, and so may be 0.2% too short. The relaxed volume is 2.7% larger. In the measured cell, the relaxed fractional coordinates put every atom within 0.01 Å of its measured place."], "notes_on_the_results": {"notes": ["Relaxed InN: space group P6_3mc, 4 atoms in the primitive cell, 15.80 Å³ per atom, 6.77 g/cm³", "Neighbours: In has 4 N (3 at 2.17 and 1 at 2.18 Å) [InN₄ tetrahedron]. N has 4 In (3 at 2.17 and 1 at 2.18 Å). The shortest In–In distance is 3.54 Å.", "Formation energy: 0.000 eV per atom, from tetragonal In (space group I4/mmm) and N₂ molecules.", "Magnetism: no moments survive from a start with parallel spins.", "Band gap (rev-vdW-DF2): none, or under 0.05 eV, as the valence and conduction bands touch or nearly do. The density of states at the Fermi level, averaged over about 0.1 eV, is under 0.02 per eV per atom."]}, "run_times": {"this_calculation": ["VASP, rev-vdW-DF2 single point (4 atoms, 100 k-points, spin-polarised, light settings): 26 s on 16 vCPUs (AMD EPYC).", "The learned potential PET-OMat, finite-difference Hessian to precondition DFT's relaxation, 2 runs (4 atoms): 8 to 9 s each on 4 vCPUs (AMD EPYC).", "VASP, rev-vdW-DF2 relaxation, 2 runs (4 atoms, 3 steps): 58 s (486 k-points) and 2.6 min (2,025 k-points) on 16 vCPUs (AMD EPYC).", "VASP, rev-vdW-DF2 single point with band energies (4 atoms, 847 k-points, bands at 620 k-points): 1.8 min on 16 vCPUs (AMD EPYC).", "Together these used 95 vCPU-minutes."]}}